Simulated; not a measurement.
{"property": "how strain changes a hop's barrier", "host": "rock-salt ZrN", "formula": "ZrN", "defect": "an interstitial He", "symbol": "He_i", "method": "Plane-wave PAW DFT, in a supercell of 128 sites with 4×4×4 k-points, Methfessel–Paxton smearing of 0.2 eV and the defect's own symmetry, at 0 K and without vibrations, dispersion or spin–orbit coupling. The starts are the lowest form and the highest saddle of the lowest path for long-range travel that a search with elastic bands had found in r²SCAN, without strain and with an older build. PBEsol relaxed the atoms to 0.005 eV/Å without strain, and to 0.01 at each strain of the series. The saddle, to twice those forces, came from a minimum-mode search on 2×2×2 k-points that tested its curvature and order once but not its ends, and was mostly followed by relaxations across that mode and our own Newton steps along it. r²SCAN and RPBE each moved the atoms again, without strain. Each method has its own lattice and elastic constants, and its cutoff's middle is 510 eV in PBEsol, 570 eV in r²SCAN and 510 eV in RPBE. Each relaxed cell was searched for lower electronic states of that symmetry. A strained one starts from the unstrained structure and magnetic order, so another form may come lower under strain. Dipoles come from the stress less the perfect supercell's, averaged over the defect's own symmetry.", "known_error": "This kind missed its check against measurements. The main methods missed five measured migration volumes, all small and four of them in metals, by 93% of their mean size on average, and one in its sign. PBEsol came within 15% on average of ten activation volumes of diffusion in Cu, Ag, Au and Al, but those are mostly the vacancy's formation. Five interstitials' anisotropies at rest in bcc metals came within 4% on average, though four were measured only as one range. No compound or saddle's anisotropy was checked. The k-mesh suits the barrier and the migration volume, in which its error mostly cancels, but is coarse for each state's own relaxation volume and dipole. ", "definitions": "Strain and stress are positive in tension. The conventional cell's a lies along x and its b in the plane of x and y, and tensors are listed as xx, yy, zz, yz, xz and xy. The elastic dipole is minus the formation energy's slope in the strain, with the atoms' chemical potentials fixed. The relaxation volume is that energy's slope in the pressure, where 1 Å³ is 6.24 meV/GPa. It's the crystal's change of volume at a fixed number of sites. An atom's listed neighbours are only its nearest, and may leave out bonds that are over about a tenth longer. The barrier is the saddle's energy over the lowest form's, which needn't lie beside it, and leaves out the defect's formation. The migration dipole is the saddle's less the mean over the lowest form's orientations, and a positive migration volume means that pressure raises the barrier. Under biaxial strain the crystal is a film on the named plane with a free face, and under uniaxial stress a bar along the named direction with free sides, both by linear elasticity. Slopes are for the printed orientation under each equivalent plane or direction. The series takes at each sign the one that lowers the energy most, as if the defect could turn, and does so for the form and the saddle separately, so it gives the easiest copy of this hop, which needn't be enough for long-range travel. The barrier's slopes hold only while a strain splits the lowest form's orientations by less than kT.", "notes": [], "host_crystal": {"space_group": "Fm-3m", "a_b_c_Å": {"PBEsol": [4.552, 4.552, 4.552], "r²SCAN": [4.586, 4.586, 4.586], "RPBE": [4.619, 4.619, 4.619]}, "volume_per_atom_Å3": {"PBEsol": 11.79, "r²SCAN": 12.06, "RPBE": 12.32}, "bulk_modulus_GPa": {"PBEsol": 269, "r²SCAN": 262, "RPBE": 237}, "elastic_constants_in_PBEsol_GPa": {"C11": 582, "C12": 112, "C44": 124}}, "lowest_form": {"structure_in_PBEsol": {"point_group_within_0.04_Å": "-43m", "in_words": "One He lies between the sites, with 4 N at 2.04 Å and 4 Zr at 2.08 Å.", "nearest_atoms_Å": ["He 0.00 0.00 0.00", "N -1.18 -1.18 -1.18", "N -1.18 1.18 1.18", "N 1.18 1.18 -1.18", "N 1.18 -1.18 1.18", "Zr -1.20 1.20 -1.20", "Zr -1.20 -1.20 1.20", "Zr 1.20 -1.20 -1.20", "Zr 1.20 1.20 1.20"]}, "Bader_charges_and_volumes_in_PBEsol": "He -0.12 e and 3.3 Å³; the perfect host's N -1.87 e and 12.0 Å³; the perfect host's Zr +1.87 e and 11.6 Å³", "elastic_dipole_eV": {"PBEsol": [8.1, 8.1, 8.1, 0.0, 0.0, 0.0], "r²SCAN": [8.4, 8.4, 8.4, 0.0, 0.0, 0.0], "RPBE": [8.5, 8.5, 8.5, 0.0, 0.0, 0.0]}, "relaxation_volume_Å3": {"PBEsol": 4.8, "r²SCAN": 5.1, "RPBE": 5.7}}, "saddle": {"structure_in_PBEsol": {"point_group_within_0.04_Å": "mmm", "in_words": "One He lies between the sites, with 2 Zr at 1.84 Å and 2 N at 1.86 Å.", "nearest_atoms_Å": ["He 0.00 0.00 0.00", "Zr 1.30 0.00 -1.30", "Zr -1.30 0.00 1.30", "N -1.31 0.00 -1.31", "N 1.31 0.00 1.31"]}, "Bader_charges_and_volumes_in_PBEsol": "He -0.12 e and 3.5 Å³", "elastic_dipole_eV": {"PBEsol": [17.4, 1.9, 17.4, 0.0, 0.8, 0.0], "r²SCAN": [17.9, 2.1, 17.9, 0.0, 1.1, 0.0], "RPBE": [17.7, 2.4, 17.7, 0.0, 0.9, 0.0]}, "relaxation_volume_Å3": {"PBEsol": 7.3, "r²SCAN": 7.7, "RPBE": 8.5}}, "hop": {"largest_moves_between_its_ends": "He by (0.0, -2.3, 0.0) Å", "barrier_eV": {"PBEsol": 1.05, "r²SCAN": 1.04, "RPBE": 0.93}, "migration_dipole_eV": {"PBEsol": [9.3, -6.2, 9.3, 0.0, 0.8, 0.0], "r²SCAN": [9.6, -6.3, 9.6, 0.0, 1.1, 0.0], "RPBE": [9.2, -6.1, 9.2, 0.0, 0.9, 0.0]}, "migration_volume_Å3": {"PBEsol": 2.5, "r²SCAN": 2.6, "RPBE": 2.8}, "slopes_of_the_barrier": {"meV_per_%_of_biaxial_strain": {"(0 0 1), (1 0 0)": {"PBEsol": 5, "r²SCAN": 8, "RPBE": 9}, "(0 1 0)": {"PBEsol": -210, "r²SCAN": -218, "RPBE": -210}}, "meV_per_%_of_strain_under_uniaxial_stress": {"[1 0 0], [0 0 1]": {"PBEsol": -88, "r²SCAN": -90, "RPBE": -86}, "[0 1 0]": {"PBEsol": 92, "r²SCAN": 96, "RPBE": 94}}}, "classical_rates_with_an_assumed_prefactor_of_1e13_per_s": {"at_400_°C": {"log10_of_hops_per_s": {"PBEsol": 5.1, "r²SCAN": 5.2, "RPBE": 6.0}, "factor_at_1_GPa_of_pressure": {"PBEsol": 0.77, "r²SCAN": 0.75, "RPBE": 0.74}, "range_of_the_methods_in_decades": 0.9}}}, "agreement_of_the_methods": "Each of the defect's volumes and slopes has 3 methods. Of the 7 that aren't close to zero, they agree on every sign, and their range is a median 10% of the largest size.", "series_in_PBEsol": {"hydrostatic_pressure": {"volume_change_%": [-1.5, 0.0, 1.5], "pressure_GPa": [4.17, 0.0, -3.89], "lowest_form": {"mean_distance_from_He_to_its_4_nearest_N_Å": [2.029, 2.041, 2.053]}, "saddle": {"mean_distance_from_He_to_its_2_nearest_Zr_Å": [1.824, 1.839, 1.855]}, "barrier_eV": [1.112, 1.05, 0.988]}, "biaxial_strain_on_(0 0 1)_unless_another_is_named": {"strain_%": [-2.0, -1.0, 0.0, 1.0, 2.0], "stress_GPa": [-14.84, -6.95, 0.0, 6.1, 11.43], "volume_change_per_unit_strain": 1.61, "lowest_form": {"mean_distance_from_He_to_its_4_nearest_N_Å": [2.018, 2.028, 2.041, 2.055, 2.072]}, "saddle": {"plane": ["(0 0 1)", "(0 0 1)", null, "(0 1 0)", "(0 1 0)"], "mean_distance_from_He_to_its_2_nearest_Zr_Å": [1.832, 1.833, 1.839, 1.87, 1.902]}, "barrier_eV": [0.962, 1.026, 1.05, 0.851, 0.673]}, "uniaxial_stress_along_[1 0 0]_unless_another_is_named": {"strain_%": [-1.0, 0.0, 1.0], "stress_GPa": [-5.77, 0.0, 5.15], "volume_change_per_unit_strain": 0.68, "lowest_form": {"mean_distance_from_He_to_its_4_nearest_N_Å": [2.036, 2.041, 2.047]}, "saddle": {"direction": ["[0 1 0]", null, "[1 0 0]"], "mean_distance_from_He_to_its_2_nearest_Zr_Å": [1.844, 1.839, 1.854]}, "barrier_eV": [0.961, 1.05, 0.95]}}, "run_times": ["PBEsol relaxation and search for lower states of the perfect supercell, in the DFT code (128 atoms): 78 s on 32 vCPUs (AMD EPYC).", "PBEsol relaxation and search for lower states, in the DFT code (129 atoms): 362 s on 32 vCPUs (AMD EPYC).", "PBEsol relaxations and searches for lower states under strain of the perfect supercell, in the DFT code, 5 runs (128 atoms): 150 to 630 s each on 32 vCPUs (AMD EPYC, Intel Xeon).", "PBEsol relaxations and searches for lower states under strain, in the DFT code, 3 runs (129 atoms): 400 to 1,354 s each on 32 vCPUs (AMD EPYC, Intel Xeon).", "PBEsol saddle search, in the DFT code (129 atoms): 291 s on 32 vCPUs (AMD EPYC).", "PBEsol saddle search and search for lower states, in the DFT code (129 atoms): 324 s on 32 vCPUs (AMD EPYC).", "PBEsol saddle searches and searches for lower states under strain, in the DFT code, 3 runs (129 atoms): 727 to 2,696 s each on 32 vCPUs (AMD EPYC, Intel Xeon).", "r²SCAN relaxation and search for lower states of the perfect supercell, in the DFT code (128 atoms): 92 s on 32 vCPUs (AMD EPYC).", "r²SCAN relaxation and search for lower states, in the DFT code (129 atoms): 337 s on 32 vCPUs (AMD EPYC).", "r²SCAN saddle search and search for lower states, in the DFT code (129 atoms): 494 s on 32 vCPUs (Intel Xeon).", "RPBE relaxation and search for lower states of the perfect supercell, in the DFT code (128 atoms): 78 s on 32 vCPUs (Intel Xeon).", "RPBE relaxation and search for lower states, in the DFT code (129 atoms): 254 s on 32 vCPUs (Intel Xeon).", "RPBE saddle search and search for lower states, in the DFT code (129 atoms): 293 s on 32 vCPUs (Intel Xeon)."]}